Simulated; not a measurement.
{"formula": "Ba2PdPtZn6", "space_group": "Fm-3m", "property": "Bader charges", "method": {"name": "r²SCAN, with Bader's analysis of the density", "program": "our DFT code", "known_error": "In our tests on over 100 crystals, our DFT code's and VASP's mean charges of an element differed by 0.01 e in the median, and by about 0.3 e at most, in perchlorates, where our DFT code's match a calculation with all the electrons."}, "notes": ["A Bader charge is not an oxidation state: in a salt it's usually smaller, and in an alloy it also counts how the atoms share the space.", "Our own script averages the atoms' charges, and gives any maximum of the density on a bond between two like atoms of a non-metal or metalloid to those atoms.", "Electrons between the atoms, as in an electride, count as an atom's unless the density has a maximum there.", "The values leave out spin–orbit coupling."], "structure": {"cell": {"a": 9.778}, "sites": [["Ba", "8c", 0.25, 0.25, 0.25], ["Pd", "4a", 0, 0, 0], ["Pt", "4b", 0.5, 0.5, 0.5], ["Zn", "24e", 0.2493, 0, 0]], "relaxed_in": "r²SCAN", "starting_structure": "a calculated one from the Alexandria database"}, "values": {"mean_charges_e": {"Ba": 1.24, "Pd": -1.08, "Pt": -1.45, "Zn": 0.01}, "mean_basin_volumes_Å3": {"Ba": 28.5, "Pd": 23.1, "Pt": 27.1, "Zn": 21.1}}, "ground_state": {"method": "r²SCAN", "program": "our DFT code", "energy_above_hull_meV_per_atom": 51, "magnetic_order": "none"}, "run_times": {"this_property": ["Our DFT code, r²SCAN single point with Bader charges (10 atoms, 7×7×7 k-mesh): 20 s on 4 vCPUs (AMD EPYC)."]}}